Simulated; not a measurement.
{"formula": "Co2RhIr", "space_group": "I-4m2", "property": "relaxed structure and formation energy", "method": {"name": "r²SCAN", "program": "dft", "known_error": "On magnetic metals in our tests, it missed measured formation enthalpies by 0.08 eV per atom and volumes by 2% on average. Its competing phases and elements may have used any of our builds. Put on one zero, their energies agreed within 0.13 meV per atom in nine of ten, but about one magnetic run in fifty ended in another state."}, "notes": ["A learned potential took the relaxation's first steps, and DFT finished it. No distortion of lower symmetry was looked for, except any that an order of spins or orbitals brings, so the crystal may be unstable against one.", "The values with spin–orbit coupling rest on a further run, with no atom moved and the spins started along c. All the others leave it out.", "The hull is built from a list of measured and predicted phases of these elements, in the same method. Most of those were relaxed by a learned potential and then loosely by DFT, which in a few left the potential's cell as it was.", "In our tests the cohesive energies of 22 transition metals missed by 0.4 eV per atom on average, and a compound carries its elements' errors in proportion.", "The states at the Fermi level are averaged over about 0.1 eV.", "A label such as Co1 counts that element's sites, in the structure's order.", "The formation energy is relative to ferromagnetic fcc Co (lower in r²SCAN than its usual form), fcc Rh and fcc Ir.", "r²SCAN puts the magnetic metals Cr, Fe and Co too low in energy beside many of their compounds, so one that has been made can seem unstable, most of all where that element is among its competing phases. In our tests, the formation energies of CoSb, Co₂P, Zr₂Co, HfCo₂, FeGe, FeSi and Cr₃Si lay about 0.1 to 0.2 eV per atom above measured ones, but those of Pt's alloys with Cr or Fe (CrPt₃, FePt, FePt₃ and Fe₃Pt) lay about as far below.", "r²SCAN can give a metal moments that are too large, or that the real one lacks, and can choose the wrong order."], "structure": {"cell": {"a": 3.693, "c": 7.384}, "sites": [["Co", "2a", 0, 0, 0], ["Co", "2c", 0, 0.5, 0.25], ["Rh", "2b", 0, 0, 0.5], ["Ir", "2d", 0, 0.5, 0.75]], "relaxed_in": "r²SCAN", "before_relaxation": {"source": "a calculated one from the Alexandria database", "space_group": "I-4m2", "cell": {"a": 3.68, "c": 7.483}, "sites": [["Co", "2a", 0, 0, 0], ["Co", "2c", 0, 0.5, 0.25], ["Rh", "2b", 0, 0, 0.5], ["Ir", "2d", 0, 0.5, 0.75]]}}, "values": {"formation_energy_eV_per_atom": 0.063, "energy_above_hull_meV_per_atom": 81, "cohesive_energy_eV_per_atom": 5.44, "band_gap_eV": 0.0, "states_at_fermi_level_per_eV_per_atom": 1.14, "unenhanced_sommerfeld_coefficient_mJ_per_K2_per_mol_of_atoms": 2.68, "density_g_per_cm3": 13.62, "volume_Å3_per_atom": 12.59, "magnetic_order": "ferromagnetic", "kind_of_order_is_decided_in_this_method": true, "net_moment_μB_per_formula_unit": 4.25, "formation_energy_with_spin_orbit_eV_per_atom": 0.055, "band_gap_with_spin_orbit_eV": 0.0, "states_at_fermi_level_with_spin_orbit_per_eV_per_atom": 1.11, "dimensions_of_bonding": 3, "is_polar": false, "nearest_neighbours_Å": {"Co–Co": 2.61, "Co–Ir": 2.61, "Co–Rh": 2.61}, "neighbours": {"Co1": "4 Co at 2.61 Å, 4 Ir at 2.61 Å and 4 Rh at 2.61 Å [cuboctahedron]", "Co2": "4 Co at 2.61 Å, 4 Rh at 2.61 Å and 4 Ir at 2.61 Å [cuboctahedron]", "Rh": "8 Co at 2.61 Å and 4 Ir at 2.61 Å [cuboctahedron]", "Ir": "8 Co at 2.61 Å and 4 Rh at 2.61 Å [cuboctahedron]"}, "shortest_distances_of_other_pairs_Å": {"Rh–Rh": 3.69, "Ir–Ir": 3.69}, "lowest_mixture_of_other_formulas": [{"formula": "RhIr2", "space_group": "Immm", "share_of_atoms": 0.375, "formation_energy_eV_per_atom": -0.027, "structure_is_from": "Alexandria"}, {"formula": "Co", "share_of_atoms": 0.354}, {"formula": "Co7Rh6", "space_group": "R-3m", "share_of_atoms": 0.271, "formation_energy_eV_per_atom": -0.029, "structure_is_from": "our own calculations"}], "energy_above_that_mixture_meV_per_atom": 81}, "notes_on_the_results": {"notes": ["Another structure of this formula, one built by analogy with a form of Mn₂RhIr, in space group Fm-3m, lies 26 meV per atom below the crystal. That structure has a formation energy of 0.037 eV per atom and 13.0 Å³ per atom, and is listed with 4 atoms in its primitive cell. On its own mesh of k-points, that structure's gap is zero in r²SCAN."]}, "run_times": {"relaxation_and_ground_state": ["The learned potential PET-OMat, first guess at the structure, which DFT may not use (4 atoms): 7 s on 4 vCPUs (Intel Xeon).", "r²SCAN single point, 9 runs: from 8 s (4 atoms, 864 k-points, light settings) to 48 s (16 atoms, 216 k-points, spin-polarised, light settings) on 4 vCPUs, summing to 2.8 min.", "r²SCAN single point, 8 runs (spin-polarised): from 9 s (16 atoms, 216 k-points, light settings) to 68 s (16 atoms, 1,200 k-points) on 16 vCPUs (AMD EPYC), summing to 3.5 min.", "r²SCAN relaxation, 2 runs (4 atoms, 800 k-points, spin-polarised, 6 steps): 34 to 35 s each on 4 vCPUs (Intel Xeon).", "r²SCAN relaxation, 4 runs (spin-polarised): from 25 s (8 atoms, 400 k-points, 6 steps) to 38 s (16 atoms, 192 k-points, 6 steps) on 16 vCPUs (AMD EPYC), summing to 2.1 min.", "r²SCAN single point with band energies (4 atoms, 4,800 k-points, bands at 336 k-points, spin-polarised): 23 s on 16 vCPUs (AMD EPYC).", "r²SCAN single point with density of states (4 atoms, 3,456 k-points, spin-polarised): 16 s on 16 vCPUs (AMD EPYC).", "r²SCAN+SOC single point with density of states (4 atoms, 3,456 k-points): 27 s on 16 vCPUs (AMD EPYC).", "Together these used 2.1 vCPU-hours."]}}